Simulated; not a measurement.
{"formula": "Ba2SnTe4", "space_group": "P2_1/m", "property": "Bader charges", "method": {"name": "r²SCAN+rVV10, with Bader's analysis of the density", "program": "our DFT code", "known_error": "In our tests on over 100 crystals, our DFT code's and VASP's mean charges of an element differed by 0.01 e in the median, and by about 0.3 e at most, in perchlorates, where our DFT code's match a calculation with all the electrons."}, "notes": ["A Bader charge is not an oxidation state: in a salt it's usually smaller, and in an alloy it also counts how the atoms share the space.", "Our own script averages the atoms' charges, and gives any maximum of the density on a bond between two like atoms of a non-metal or metalloid to those atoms.", "The values leave out spin–orbit coupling.", "The remaining notes are on the crystal's structure and ground state.", "Without spin–orbit coupling, a narrow gap in r²SCAN+rVV10 of a compound of Sb, Te, Hg or Tl can be too wide as well as too narrow.", "With spin–orbit coupling a gap in r²SCAN+rVV10 is usually too narrow, so it needn't be nearer the real one than the gap without."], "structure": {"cell": {"a": 7.892, "b": 7.775, "c": 9.459, "beta": 107.65}, "sites": [["Ba", "2e", 0.2439, 0.25, 0.0597], ["Ba", "2e", 0.2381, 0.25, 0.5616], ["Sn", "2e", 0.7735, 0.25, 0.6941], ["Te", "2e", 0.5867, 0.25, 0.3984], ["Te", "2e", 0.5903, 0.25, 0.8979], ["Te", "4f", 0.0114, 0.5164, 0.7559]], "relaxed_in": "r²SCAN+rVV10", "starting_structure": "a calculated one from the Alexandria database"}, "values": {"mean_charges_e": {"Ba": 1.44, "Sn": 0.77, "Te": -0.91}, "mean_basin_volumes_Å3": {"Ba": 29.7, "Sn": 24.0, "Te": 48.3}}, "ground_state": {"method": "r²SCAN+rVV10", "program": "our DFT code", "energy_above_hull_meV_per_atom": 37, "magnetic_order": "none"}, "notes_on_the_results": {"notes": ["The remaining notes are on the crystal's structure and ground state.", "Another structure of this formula, one built by analogy with a form of Ba₂SnSe₄, in space group P2_1/c, lies 21 meV per atom below the crystal."]}, "run_times": {"this_property": ["Our DFT code, r²SCAN+rVV10 single point with Bader charges (14 atoms, 72 k-points): 21 s on 16 vCPUs (Intel Xeon)."]}}